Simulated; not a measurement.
{"fragment": "RuO4", "formula": "RuO4", "covered_by": "Ru*, 16 in the cell, or 16.5 a nm²", "face": "CsCl-type RuSi(110)", "about": "Part of a network of reactions for the thermal atomic layer deposition of RuSi on itself. The slab was cut from the crystal at rev-vdW-DF2's lattice (a = 2.931 Å), and is 6.3 Å thick, with its lowest 50% of atoms held and Ru and Si outermost. In rev-vdW-DF2 it had the lowest surface energy of 8 endings of 5 low-index faces that aren't polar, each in its smallest cell, at chemical potentials midway between those of the film's equilibria with its two neighbouring solids. In rev-vdW-DF2's tests of this slab with Cl, CO and an adatom, a finer k-mesh than the energies' moved an energy of adsorption by up to 0.03 eV (1.5%), a wider cell (where the site was the same) by 0.02 eV (1.1%), and more held layers by 0.04 eV (2.2%), where the percentages are of those energies' mean size. The film is taken to be this form of the crystal, though it may grow in another, or be amorphous.", "method": "Plane-wave PAW DFT in our DFT code. rev-vdW-DF2 made the structures and vibrations, from starts that learned potentials proposed, and r²SCAN+rVV10, optB88-vdW and RPBE are single points on those structures. optB88-vdW is close kin to rev-vdW-DF2, so their agreement shows little. RPBE has no dispersion, so it binds large fragments too weakly, to the slab and to each other. A star marks what is adsorbed. Energies are electronic, with no zero-point energy unless they say so. PET-MAD ran with D3 dispersion. The slab is Ru32Si32, with its lowest 32 atoms held, in a cell of 0.97 nm² by 25 Å, with a dipole correction. Its k-mesh is 2×2 shifted for structures and 3×3 for energies, which are extrapolated from a Gaussian smearing of 0.2 eV. Each energy had a search for lower electronic states. rev-vdW-DF2's also tested for a magnet, and the other methods have spin only where it found one. But r²SCAN+rVV10, which favours magnets, was tried with spin on this layer in any case. In a bond or a structure the slab's atoms are marked (s) and the layer's (l), and z is from the slab's highest atom under the layer alone. Atoms count as bonded within 1.22 times the sum of their covalent radii plus 0.1 Å, and hollows of different stacking aren't told apart. Wavenumbers are with the slab held still, so by the reduced mass the stretch of a bond to one of its atoms is too low, by up to about half where that atom is much the lighter. The layer is held still too, so the stretch of a heavy atom's bond to one of its light atoms can be several times too low. The layer serves as the surface. Its atoms stay near their places in the lowest arrangement found in which all touch the slab, and none of the slab's moves by over about 1.8 Å. Each energy is taken against that layer alone. Whatever the equation names is added to the whole layer. Whether such a layer would form, or last at a process's temperature, isn't tested here.", "the_layer_alone_in_rev-vdW-DF2": {"copies_by_their_bonds": {"Ru to 2 Ru and 2 Si": 8, "Ru to 2 Ru": 8}, "contacts_of_bonding_length_between_copies": {"Ru–Ru": 44}}, "known_errors": ["Against 9 binding energies of H, O and small molecules on Ru, Rh and Ir, derived from measurements, the mean absolute error was 0.33 eV (29% of the mean size) in rev-vdW-DF2, 0.49 (43%) in r²SCAN+rVV10, 0.33 (29%) in optB88-vdW and 0.29 (25%) in RPBE. In rev-vdW-DF2, all of them were too strong. RPBE's error is mostly that of NH₃ and two alkanes, which it binds too weakly or not at all. In rev-vdW-DF2, 7 differences between them of over 0.2 eV (0.61 on average) were 25% off, and 100% had the right sign. So rev-vdW-DF2 missed our pass mark (0.2 eV and 25%, with differences under 50% off and 85% right in sign). Trends between faces are barely tested. No measured case had a halogen, a precursor or a large ligand, or was on Mo or a compound.", "In all 26 whole reactions that were checked against tabulated enthalpies (of metal halides, carbonyls and RuO₄), all four methods put the way from the gaseous precursor to the film too far uphill, by a mean 1.6 to 1.9 eV a molecule (47% to 57% of the mean size). Their spread doesn't show this error, and how it's shared among the steps is unknown.", "That check is of clean faces. Among spectators only two values were checked, water's binding among O on Ru and CO's barrier to burning among O on Rh (with 0.44 of a layer, against the measured 0.5), and the mean absolute error was 0.18 eV (20% of the mean size) in rev-vdW-DF2, 0.33 (37%) in r²SCAN+rVV10, 0.18 (21%) in optB88-vdW and 0.27 (30%) in RPBE. These are too few for a pass.", "A lower arrangement may exist. A fragment that is no step's reactant has seldom had such a start.", "Of 161 random states and tops on covered faces, a search twice as long from another seed found one lower by over 0.1 eV for 29 (18%), by 1.12 eV at most, and only a higher one for 25. It found one for 1 of the 2 that had none.", "In 14 random cases with no spin in the narrower cells, VASP's r²SCAN+rVV10 gave the saddles' heights over their two ends within 0.008 eV of this program's on average (1.0% of their mean size), and 0.04 eV at worst."], "search": "The learned potential PET-MAD relaxed 112 starts, and then 96 changes to the lowest. The starts brought the free molecule down onto the layer, and as that could bond its centre to the surface, 72 more were docked. Another learned potential relaxed the lowest again, with more starts. DFT relaxed 5 of the proposed structures.", "reaction": "RuO4(g) → RuO4*", "its_energy_eV": {"covered": {"rev-vdW-DF2": -6.89, "r²SCAN+rVV10": -7.85, "optB88-vdW": -6.98, "RPBE": -5.35, "range": "2.50 eV, 37% of their mean size (0.96 eV without RPBE)", "signs": "agree"}, "clean": {"rev-vdW-DF2": -4.74, "r²SCAN+rVV10": -5.44, "optB88-vdW": -5.25, "RPBE": -3.15}}, "rise_from_the_clean_face_eV": {"rev-vdW-DF2": -2.14, "r²SCAN+rVV10": -2.41, "optB88-vdW": -1.73, "RPBE": -2.2, "range": "0.68 eV, 32% of their mean size (0.68 eV without RPBE)", "signs": "agree"}, "in_rev-vdW-DF2": {"bonded": "Ru to 3 Ru; O to 2 Ru; O to 1 Ru (×3)", "bonded_on_the_clean_face": "Ru to 1 Ru and 3 Si; O to 1 Si (×4)", "bonds_to_the_slab_Å": {"Ru1–Ru(l)": [2.48, 2.72, 2.81], "O2–Ru(l)": [1.91, 2.16], "O3–Ru(l)": [1.84], "O4–Ru(l)": [1.82], "O5–Ru(l)": [1.82]}, "own_bonds_Å": {"Ru1–O2": 2.14, "Ru1–O3": 1.93, "Ru1–O4": 1.95, "Ru1–O5": 1.96}, "bader_charge_e": -1.94, "bader_charges_e": {"Ru1": 1.18, "O2": -0.84, "O3": -0.79, "O4": -0.74, "O5": -0.75}, "work_function_eV": {"the_layer_alone": 5.37, "with_it": 5.82}, "wavenumbers_cm-1": "95 129 186 196 217 241 316 337 413 429 459 528 582 635 653", "structure_Å": "Ru1 0.00 0.00 4.17; O2 -0.13 2.06 3.63; O3 -1.92 0.09 4.11; O4 1.85 0.43 4.58; O5 -0.03 -1.90 4.65; Ru(l) 2.32 0.46 2.82; Ru(l) -0.06 -2.52 2.94; Ru(l) -0.35 -0.02 1.72; Ru(l) -1.37 2.56 2.27; Ru(l) 1.16 2.53 1.97; Ru(l) -2.81 0.33 2.52"}, "doubts": ["Some of these results are doubtful; see the notes after them."], "notes_on_the_results": {"doubts": ["RuO4* moves an atom of the slab or the layer by 0.94 Å, so it doesn't simply lie on the face as that was cut.", "RuO4* has a moment in r²SCAN+rVV10 that differs from rev-vdW-DF2's by over 2 μB, so that energy may include the slab's own magnetism.", "On PET-MAD 34 of 112 starts of RuO4* broke up, so it may split as it lands. Its state is only the lowest that stayed whole.", "The layer alone has a moment in r²SCAN+rVV10 that differs from rev-vdW-DF2's by over 2 μB, so that energy may include the slab's own magnetism.", "The layer alone had the program's warning on its electronic state: lower energy magnetic state, saddle point, unconfirmed state."]}, "run_times": ["a search for a fragment's layers with the learned potential PET-MAD (84 atoms): 1,444 s on 16 vCPUs (AMD EPYC).", "anneals by molecular dynamics, and relaxations with a learned potential, and not DFT (80 atoms): 125 s on one shared H100.", "relaxations with a learned potential, and not DFT, 2 runs (80 to 85 atoms): 1 to 10 s each on one shared H100.", "rev-vdW-DF2 relaxation of a slab in our DFT code, 10 runs (80 to 85 atoms): 127 to 341 s each on 16 vCPUs (AMD EPYC, Intel Xeon).", "rev-vdW-DF2 single point on a slab in our DFT code, with a search for lower electronic states, 5 runs (80 to 85 atoms): 61 to 549 s each on 16 vCPUs (AMD EPYC, Intel Xeon).", "a search for a fragment's poses with the learned potential PET-MAD (85 atoms): 842 s on 16 vCPUs (AMD EPYC).", "r²SCAN+rVV10 single point on a slab in our DFT code, with a search for lower electronic states, 4 runs (80 to 85 atoms): 137 to 1,873 s each on 16 vCPUs (AMD EPYC, Intel Xeon).", "optB88-vdW single point on a slab in our DFT code, with a search for lower electronic states, 2 runs (80 to 85 atoms): 57 to 104 s each on 16 vCPUs (Intel Xeon).", "RPBE single point on a slab in our DFT code, with a search for lower electronic states, 2 runs (80 to 85 atoms): 32 to 57 s each on 16 vCPUs (AMD EPYC, Intel Xeon).", "rev-vdW-DF2 force constants of an adsorbate by finite differences in our DFT code (85 atoms): 889 s on 16 vCPUs (Intel Xeon)."]}